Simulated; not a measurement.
{"formula": "Sr2YFe2AlO7", "space_group": "Ima2", "property": "a calculation that gave no result", "of": {"calculation": "a search for hops corrected in HSE06", "settings": {"ion": "Sr", "by": "vacancy", "directions": 1}}, "method": {"name": "a search for hops corrected in HSE06, for the crystal as relaxed in r²SCAN+U (U = 2.5 eV on Fe)", "program": "dft"}, "notes": ["The remaining notes are on the crystal's structure and ground state.", "In our tests on oxides, the gap in r²SCAN with a U missed measured ones by 0.5 eV on average, and was about as often too wide as too narrow.", "r²SCAN+U can choose the wrong magnetic order, or give one to a crystal that really has none."], "caution": "Some of these results are doubtful; see the notes after them.", "structure": {"cell": {"a": 21.856, "b": 5.763, "c": 5.529}, "sites": [["Sr", "8c", 0.1558, 0.0207, 0], ["Y", "4a", 0, 0, 0.0243], ["Fe", "8c", 0.0812, 0.5049, 1.0072], ["Al", "4b", 0.25, 0.5719, 0.0086], ["O", "4b", 0.25, 0.6803, 0.3119], ["O", "8c", 0.063, 0.2017, 0.7775], ["O", "8c", 0.0724, 0.7037, 0.7208], ["O", "8c", 0.1806, 0.0693, 0.4604]], "relaxed_in": "r²SCAN+U (U = 2.5 eV on Fe)", "starting_structure": "a calculated one from the Materials Project"}, "ground_state": {"method": "r²SCAN+U", "program": "dft", "energy_above_hull_meV_per_atom": 62, "magnetic_order": "antiferromagnetic"}, "notes_on_the_results": {"notes": ["Those differ slightly, which adds to the error of any difference between the runs, and can by itself fail a check.", "No barrier is given for Sr by vacancies, since in the saddle's supercell, atoms over 4.5 Å from the vacancy ended with their orbitals filled otherwise than in the perfect crystal. The search ran in the learned potential PET-OMat, in a supercell of 104 atoms that repeats every 8.0 Å, with the crystal's lattice held. The vacancy is made by removing Sr²⁺, against a uniform background charge. The lattice is r²SCAN+U's, and HSE06's own could give another barrier. r²SCAN+U by the DFT code ran first, and put the saddle that seems to limit the path at 0.79 eV, with no correction for the cell's size. That isn't HSE06's value. Energies are counted from the vacancy's lowest form, and the potential's values, in the same supercell, are in brackets. Those values and all of the potential's other figures below come from structures that the potential relaxed and DFT didn't. The hop calculated in HSE06 is one of 3.82 Å along ⟨011⟩, with its saddle at 0.62 eV (1.10). The potential's own energies, on structures that it relaxed and DFT didn't, give 1.10 eV in this supercell. Taken as they stand, DFT's give a path along c at 0.62 eV. That figure fails a check, so it may be far off, and doesn't count as a value. The potential's own figures are also in doubt, since the top of a hop that may decide the barrier changes from 1.10 to 0.69 eV between supercells of 104 and 312 atoms. Within one search, any second potential only recalculates the energies, with no atom moved, and its figures aren't given here.", "The remaining notes are on the crystal's structure and ground state.", "The lowest calculated mixture of competing phases rests on the fitted energy of Fe, with which that metal's compounds are usually off by 0.1 eV for each of its atoms, and seldom by over 0.3. Alloys and other metal-rich compounds of Fe are left out in r²SCAN+U, and one of them might lower the mixture."]}, "run_times": {"this_calculation": ["HSE06 single point, 6 runs (spin-polarised): from 46 s (26 atoms, 9 k-points) to 15 min (103 atoms, 1 k-point, charged cell) on 16 vCPUs (Intel Xeon), summing to 43 min.", "r²SCAN+U single point (26 atoms, 9 k-points, spin-polarised): 40 s on 4 vCPUs (Intel Xeon).", "r²SCAN+U single point, 7 runs (103 atoms, 1 k-point, spin-polarised, charged cell): 35 to 72 s each on 16 vCPUs, summing to 5.3 min.", "The learned potential PET-OMat, relaxations and nudged elastic bands for a vacancy's hops, then single points of the smaller cell in MACE-MPA-0 (103 atoms, at least 3 paths, minima and saddles relaxed again with 311 atoms): 7.3 min on 16 vCPUs (AMD EPYC).", "The learned potential PET-OMat, finite-difference Hessian to precondition DFT's steps, 2 runs (103 atoms): 97 s to 1.7 min each on 4 vCPUs (AMD EPYC).", "r²SCAN+U single point, 6 runs (103 atoms, 1 k-point, spin-polarised, charged cell): 3.3 to 6.5 min each on 16 vCPUs, summing to 26 min.", "Together these used 22 vCPU-hours."]}}